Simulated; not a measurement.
{"formula": "V2O5", "space_group": "Cmcm", "property": "point defect", "of": {"defect": "Cl on O's site", "site": ["O", "8f", 0, 0.0433, 0.1197]}, "method": {"name": "r²SCAN+rVV10 supercell at one k-point, searched from several starting structures in PBEsol, relaxed in VASP, given its energies by single points in our DFT code, corrected for its size, and set against HSE06's band edges", "program": "VASP 6.6.1 for the supercells' structures, with our DFT code for their energies, our DFT code for the band edges and the permittivity, and pydefect 0.10.1 for the correction", "known_error": "Twenty donors' levels were 0.15 eV from measured ones on average, but the seven deeper than 0.1 eV were 0.4 off and the worst 1.4; formation energies were 0.5 eV off for Schottky and Frenkel pairs, nearly all in halides, and a like calculation of neutral oxygen vacancies was 0.8 eV off. All those tests but the oxygen vacancies' had VASP's energies for the supercells, and not our DFT code's. The cells weren't relaxed again in our DFT code, which would usually change the energies only slightly. A capture's relaxation and emission peak are more sensitive to that."}, "notes": ["The remaining notes are on the crystal's structure and ground state.", "In our tests on thirteen oxides of pentavalent V, the gap in r²SCAN was from 13% narrower than the measured one to 30% wider, and more often wider."], "caution": "Some of these results are doubtful; see the notes after them.", "structure": {"cell": {"a": 3.529, "b": 9.737, "c": 11.371}, "sites": [["V", "8f", 0, 0.2031, 0.1047], ["O", "4c", 0, 0.2706, 0.25], ["O", "8f", 0, 0.0433, 0.1197], ["O", "8f", 0, 0.2506, 0.5682]], "relaxed_in": "r²SCAN+rVV10", "starting_structure": "a calculated one from the Alexandria database"}, "values": {"host_band_gap_eV": 3.7, "stable_charges": [1, 0], "further_charges_may_be_stable": true, "transition_levels": [{"charges": "+1/0", "above_valence_band_eV": 2.77, "below_conduction_band_eV": 0.93}], "formation_energy_with_fermi_level_at_valence_band_top_eV": {"+1": -0.53, "0": 2.25, "-1": 6.89}, "formation_energy_with_fermi_level_in_mid_gap_eV": 1.33, "growth_for_these_energies": {"chemical_potentials_from_elements_at_0_K_eV": {"Cl": -1.2, "O": -0.17}, "in_equilibrium_with": ["Cl₂ gas at 1000 K and 1 bar", "solid V₃O₇ from the Materials Project"]}, "unpaired_electrons": {"+1": 0, "0": 1}, "capture_of_a_carrier": {"charge_before": 0, "captures": "hole", "zero_phonon_line_eV": 2.77, "relaxation_energy_eV": 0.39, "mean_phonon_energy_meV": 83, "huang_rhys_factor": null, "classical_barrier_to_nonradiative_capture_eV": null, "emission_peak_if_radiative_eV": 2.38, "emission_width_at_300_K_eV": 0.44}}, "ground_state": {"method": "r²SCAN+rVV10", "program": "our DFT code", "energy_above_hull_meV_per_atom": 58, "magnetic_order": "none"}, "notes_on_the_results": {"notes": ["Charges from +1 to −1 were calculated, in a supercell of 70 atoms whose images lie 9.7 Å apart. There, at one mean-value k-point, away from Γ, VASP relaxed eleven defect structures with PBEsol, and then, with r²SCAN+rVV10, the best at each charge that the defect held. A relaxation stops, often at its first step in the second functional, once it is predicted to gain under 4 meV more in the first or 8 meV in the second, and that gain is counted. One that runs out of steps may have up to 50 meV left. The size correction (after Kumagai and Oba) uses a static permittivity of 3.4 to 17.3 by axis. Of three sites it is on the one that is lowest at a charge of +1, by 0.36 and 0.80 eV in PBEsol. Its other charges were started only there, and on another site its levels may differ.", "Aligned by the mean electrostatic potential, HSE06's valence-band top lies 0.62 eV below r²SCAN+rVV10's, and its conduction-band bottom 0.63 eV above r²SCAN+rVV10's, whose gap is 2.46 eV with the supercell's settings. Unless it is said below, a deep level stays put while those edges move, so its depth changes by that edge's shift.", "The formation energies and levels are from single points in our DFT code with r²SCAN+rVV10, at the same k-point, on the structures that VASP relaxed: the perfect cell's and the defect's at charges of +1, 0 and −1. The elements' energies are our DFT code's too, as the chemical potentials are. The structures, the spins, the orbitals that decide which states count and the relaxation that follows a capture are VASP's. So are r²SCAN's own gap and band edges above, and the energy by which the perfect crystal traps a carrier, which therefore compares only roughly with the energies here.", "At a charge of +1, it has 1 V at 2.11 Å, where O had 1 V at 1.57 Å, and lies 0.4 Å off the site. At a charge of 0, with one unpaired electron and 52% of the atoms' spin on two V, it has 1 V at 2.12 Å, where O had 1 V at 1.57 Å, and lies 0.4 Å off the site.", "By these energies the crystal can't form from O₂ at 1000 K and 1 bar (−1.10 eV for O), so the growth that needs the least of that gas is taken, whether or not it is the best.", "At a charge of 0 the defect can capture a hole from the valence-band top, which frees 2.77 eV. The atoms then move, by 0.9 amu^½ Å in mass-weighted distance, and give 0.39 eV to phonons, so the emission peaks at 2.38 eV. Of that relaxation, 0.24 eV is the correction for the cell's size, mostly for the ions' polarisation beyond it. The motion and its forces are only those within the cell. By the forces that set off that motion, the phonons' mean energy is 83 meV. That makes the band 0.43 eV wide at half its height in the cold, and 0.44 eV at 300 K. The classical barrier to capture and the Huang–Rhys factor are too sensitive to the small forces that were left on the initial structure to be given. Any error in HSE06's gap passes into these energies. Stiff modes rule the phonons' mean energy, so a Huang–Rhys factor made from it would be a lower bound. The hole is taken from its band's edge, though by this method it first traps itself in this crystal, by 0.49 eV, which would lower the zero-phonon line by as much. In our tests in GaN, this method's emission peaks were 0.15 to 0.9 eV too low.", "At a charge of −1 the extra electrons spread widely from each of the search's usual starting structures that settled in PBEsol, whose conduction band lies too low. A DX centre isn't ruled out.", "With the Fermi level less than 0.53 eV above the valence-band top its energy is below zero, so it would form until it had pushed the Fermi level back. The supercell's shape and volume were held, and the strain around this Cl reaches its images, so the formation energies may be too high or too low.", "At a charge of −1, where it isn't stable, the last carriers may be the band's own, which only so small a cell holds near the defect. Only the nearest neighbours are listed, so longer bonds may be left out. In such a compound of V, HSE06's gap may be too wide as well as too narrow, and the levels' depths err with it. The edges' error also passes into the formation energies of charged states, and of those with a shallow or localised carrier.", "The remaining notes are on the crystal's structure and ground state.", "The crystal lies 58 meV per atom above another structure of this formula, one from our own calculations in space group P4/n.", "Another structure of this formula, a measured one (COD 2020756) in space group Pmmn, lies 44 meV per atom below the crystal."]}, "run_times": {"this_property": ["Our DFT code, r²SCAN single point, 2 runs (14 atoms): 4 s (48 k-points) and 14 s (192 k-points) on 4 vCPUs (AMD EPYC).", "Our DFT code, r²SCAN single point with band energies, 4 runs (14 atoms, 48 k-points): from 6 s (bands at 10 k-points) to 15 s (bands at 77 k-points) on 4 vCPUs (AMD EPYC), summing to 40 s.", "Our DFT code, HSE06 single point with band energies (14 atoms, 54 k-points, bands at 5 k-points): 76 s on 16 vCPUs (AMD EPYC).", "Our DFT code, r²SCAN single point with band energies (14 atoms, 96 k-points, bands at 4 k-points): 9 s on 4 vCPUs (AMD EPYC).", "Our DFT code, r²SCAN DFPT Γ-point phonons, permittivity and Born charges with their ground state (14 atoms, 80 k-points, further k-points of its own for the field's response): 30 s on 16 vCPUs (Intel Xeon).", "pydefect, finite-size charge corrections, 13 runs: 2 to 3 s each on 4 vCPUs (AMD EPYC), summing to 29 s.", "Our DFT code, r²SCAN+rVV10 single point, 4 runs (70 atoms, 1 k-point): from 19 s to 1.8 min (spin-polarised) on 4 vCPUs (Intel Xeon), summing to 4.2 min.", "Our DFT code, r²SCAN+rVV10 single point with band energies (14 atoms, 96 k-points, bands at 4 k-points): 10 s on 4 vCPUs (Intel Xeon).", "Its runs, timed or not, include those on the perfect crystal, and any on an element, but not those behind its hull of competing phases."]}}